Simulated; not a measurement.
{"formula": "ZrIr", "space_group": "P2_1/m", "property": "orbital make-up of the electronic states", "method": {"name": "r²SCAN, with Löwdin's projections of the states", "program": "our DFT code", "known_error": "In our tests on 61 crystals, our DFT code and VASP agreed within 0.05 eV on a centre and 1 point on a share nine times in ten, but another choice of orbitals often changes a share by 10 to 60% of itself, and typically moves a centre by 0.1 eV, or by 0.3 for an early metal's d and 0.7 for a metal's p."}, "notes": ["Our DFT code projects the states on free atoms' orbitals, made orthogonal by Löwdin's method, and our own script averages over energy, so counts and shares are approximate.", "A shell's centre is the mean energy of the middle 80% of its filled states, over all its element's atoms, and its marks are the means around their 10% and 90% points. Its count includes its share of the bonds, so a formally empty shell has one too.", "Energies are from the Fermi level, and states are counted down to −12 eV, or −17 for Zr 4d. A shell may have gaps between its marks, so its centre is a mean and needn't be a level. Weight in a distant band can pull a mark far out, and the centre too.", "Densities of states are of both spins, and are converged to about 5%, except beside narrow peaks and in dips. Those at the Fermi level are averaged over about 0.1 eV, so beside a steep edge they take in its tail.", "The rest of the states lies in shells that aren't named, such as most elements' outer s, or in no orbital, as between the atoms. Most metals' empty p shells aren't projected on, so their neighbours' counts and shares take in part of that weight.", "These states are calculated without spin–orbit coupling, which would split Ir 5d."], "structure": {"cell": {"a": 3.147, "b": 4.52, "c": 5.218, "beta": 102.51}, "sites": [["Zr", "2e", 0.1088, 0.25, 0.2817], ["Ir", "2e", 0.4292, 0.25, 0.8127]], "relaxed_in": "r²SCAN", "starting_structure": "a calculated one from the Alexandria database"}, "values": {"filled_shells": {"Zr 4d": {"electrons_per_atom": 3.0, "centre_eV": -2.8, "lower_mark_eV": -5.0, "upper_mark_eV": -0.4}, "Ir 5d": {"electrons_per_atom": 8.0, "centre_eV": -3.01, "lower_mark_eV": -4.6, "upper_mark_eV": -1.4}}, "states_at_the_fermi_level_per_eV_per_atom": 0.54, "mean_states_per_eV_per_atom_in_ranges_from_the_fermi_level": {"−1.5 to 0 eV": 0.65, "−0.3 to 0 eV": 0.6, "0 to 0.3 eV": 0.51, "0 to 1.5 eV": 0.62}, "shares_at_the_fermi_level_percent": {"Zr 4d": 56, "Ir 5d": 21, "the rest": 23}, "states_at_the_fermi_level_per_eV_per_atom_of_its_element": {"Zr 4d": 0.6, "Ir 5d": 0.23}}, "ground_state": {"method": "r²SCAN", "program": "our DFT code", "energy_above_hull_meV_per_atom": 30, "magnetic_order": "none"}, "notes_on_the_results": {"notes": ["Within 1.5 eV of the Fermi level the density of states, per eV and atom and averaged over about 0.1 eV, is highest (1.47) at the lower end of that range. Within 1.5 eV of the Fermi level it is lowest (0.38) at −1.10 eV.", "The remaining notes are on the crystal's structure and ground state.", "The crystal lies 30 meV per atom above another structure of this formula, one from the Materials Project in space group Cmcm."]}, "run_times": {"this_property": ["Our DFT code, r²SCAN single point with density of states (4 atoms, 672 k-points, 4,095-point k-mesh for the density of states): 31 s on 16 vCPUs (Intel Xeon)."]}}